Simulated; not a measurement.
{"formula": "Li2AgPuCl6", "space_group": "R3", "property": "electric field gradients and quadrupole couplings", "method": {"name": "r²SCAN+U (U = 1 eV on Pu)", "program": "dft", "known_error": "In our tests on 74 crystals, none a known magnet or with a U, 83 quadrupole couplings lay typically 10% from the measured ones, but small ones can be far off, and in four salts with nearly degenerate d orbitals Fe's Mössbauer splittings were mostly 1.6 to 3 times too large."}, "notes": ["The gradients are for atoms at rest. Vzz is the tensor's principal value of largest size. A coupling is the size of eQVzz/h, for the isotope's tabulated quadrupole moment Q (Stone, IAEA, INDC(NDS)-0833, 2021). A site's number counts its element's sites in the structure's order.", "Spin–orbit coupling is left out, which can move the gradients at and beside Pu. In our tests it moved some heavy elements' by next to nothing, and Bi's in Bi₂Se₃ by over half.", "The remaining notes are on the crystal's structure and ground state.", "With spin–orbit coupling a gap in r²SCAN+U is usually too narrow, so it needn't be nearer the real one than the gap without.", "r²SCAN+U can choose the wrong magnetic order, or give one to a crystal that really has none."], "caution": "Some of these results are doubtful; see the notes after them.", "structure": {"cell": {"a": 6.682, "c": 18.083}, "sites": [["Li", "3a", 0, 0, 0], ["Li", "3a", 0, 0, 0.4919], ["Ag", "3a", 0, 0, 0.2065], ["Pu", "3a", 0, 0, 0.6934], ["Cl", "9b", 0.0078, 0.6328, 0.2599], ["Cl", "9b", 0.0111, 0.3711, 0.76]], "relaxed_in": "r²SCAN+U (U = 1 eV on Pu)", "starting_structure": "a calculated one from the Alexandria database"}, "values": {"sites": {"Li1": {"Vzz_1e21_V_per_m2": -0.013, "asymmetry": 0.46, "isotope": "7Li", "quadrupole_coupling_size_MHz": 0.013, "highest_NQR_line_MHz": 0.007}, "Li2": {"Vzz_1e21_V_per_m2": 0.03, "asymmetry": 0.17, "isotope": "7Li", "quadrupole_coupling_size_MHz": 0.029, "highest_NQR_line_MHz": 0.015}, "Ag": {"Vzz_1e21_V_per_m2": 2.65, "asymmetry": 0.03}, "Pu": {"Vzz_1e21_V_per_m2": null}, "Cl1": {"Vzz_1e21_V_per_m2": 4.53, "asymmetry": 0.7, "isotope": "35Cl", "quadrupole_coupling_size_MHz": 8.95, "highest_NQR_line_MHz": 4.83}, "Cl2": {"Vzz_1e21_V_per_m2": 3.4, "asymmetry": 0.87, "isotope": "35Cl", "quadrupole_coupling_size_MHz": 6.71, "highest_NQR_line_MHz": 3.75}}}, "ground_state": {"method": "r²SCAN+U", "program": "dft", "energy_above_hull_meV_per_atom": 34, "magnetic_order": "ferromagnetic", "kind_of_order_is_decided_in_this_method": false}, "notes_on_the_results": {"notes": ["In 10²¹ V/m², Vzz comes out as +9.24 (asymmetry 0.45) at Pu. That isn't given as a value, since the f shell may be partly filled, and this calculation can't be relied on for which of its orbitals are filled.", "By Löwdin's projections, Cl1's p orbital along the axis of Vzz holds 1.80 electrons, and the two across it 1.87 each on average; Cl2's p orbital along the axis of Vzz holds 1.80 electrons, and the two across it 1.87 each on average. These counts move charge from anions to cations, so they compare only between sites with like neighbours, and to about 0.03 electron. In our tests an imbalance of under 0.2 electron followed the gradient poorly.", "The gradients are those of the magnetic state, whose order, uneven filling of the orbitals or slight distortion can give a site a gradient or an asymmetry that the structure's symmetry forbids. Where it makes a site's atoms differ, the largest is given. Vzz runs from +3.85 to +4.53 at Cl1 and from −2.99 to +3.40 at Cl2. An NQR line leaves out the hyperfine field of that order, which would split it.", "Where the asymmetry is near 1, Vzz's sign and axis say little.", "The remaining notes are on the crystal's structure and ground state.", "The ground state's moments on plutonium are the spins alone, without the orbital moments that spin–orbit coupling brings. The real moments on plutonium, and their order, may be quite different, or they may vanish.", "The magnetic order is undecided, since the lowest states are too close to rank with confidence.", "An order of the f orbitals strains the crystal by up to 0.3% and shifts atoms by up to 0.04 Å, which is averaged out in the structure that is given.", "The electrons with a U may settle in several states, and this is the lowest that a search found in this cell."]}, "run_times": {"this_property": ["r²SCAN+U single point with electric field gradients (10 atoms, 216 k-points, spin-polarised): 69 s on 16 vCPUs (Intel Xeon).", "r²SCAN+U single point (10 atoms, 216 k-points, spin-polarised): 2.0 min on 16 vCPUs (Intel Xeon).", "Together these used 50 vCPU-minutes."]}}